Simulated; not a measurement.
{"formula": "NaCeP2Se6", "space_group": "P2_1/c", "property": "relaxed structure and ground state", "method": {"name": "r²SCAN", "program": "dft", "in_general": "The crystal is relaxed with density functional theory in a plane-wave PAW code, using r²SCAN, a meta-GGA functional, with spin. DFT starts from a learned potential's guess (PET-MAD or PET-OMat) where that lies near the starting structure, and from the starting structure too where the guess goes far. A few collinear magnetic orders are tried wherever a moment survives, and the relaxation keeps the starting symmetry unless such an order lowers it. All this is at 0 K, for perfectly ordered crystals, without zero-point energy, spin–orbit coupling, a Hubbard U or long-range dispersion forces."}, "notes": ["r²SCAN leaves the 4f electron of trivalent Ce at the Fermi level, which can make an insulator a metal. A partly filled 4f shell has several states in r²SCAN, and a calculation can end in one that is up to 0.1 eV per atom above the lowest."], "caution": "Some of these results are doubtful; see the notes after them.", "values": {"volume_Å3_per_atom": 26.04, "density_g_per_cm3": 4.46, "formation_energy_eV_per_atom": -0.933, "cohesive_energy_eV_per_atom": 3.63, "band_gap_eV": 0.99, "least_direct_gap_eV": 0.99, "magnetic_order": "ferromagnetic", "net_spin_moment_μB_per_formula_unit": 1.0, "largest_atomic_spin_moment_μB": 1.01}, "structure": {"cell": {"a": 12.307, "b": 7.752, "c": 11.791, "beta": 112.16}, "sites": [["Na", "4e", 0.1439, 0.1101, 0.372], ["Ce", "4e", 0.3432, 0.607, 0.5868], ["P", "4e", 0.195, 0.6132, 0.2453], ["P", "4e", 0.3201, 0.0976, 0.7463], ["Se", "4e", 0.0888, 0.5037, 0.3377], ["Se", "4e", 0.1161, 0.7011, 0.0561], ["Se", "4e", 0.208, 0.2092, 0.124], ["Se", "4e", 0.3097, 0.6806, 0.8523], ["Se", "4e", 0.4061, 0.1924, 0.9347], ["Se", "4e", 0.4488, 0.5276, 0.1838]], "relaxed_in": "r²SCAN", "starting_structure": "a measured one from the Crystallography Open Database", "before_relaxation": {"space_group": "P2_1/c", "cell": {"a": 12.142, "b": 7.698, "c": 11.74, "beta": 111.55}, "sites": [["Na", "4e", 0.1402, 0.1071, 0.3767], ["Ce", "4e", 0.3431, 0.6059, 0.5885], ["P", "4e", 0.1934, 0.6123, 0.249], ["P", "4e", 0.3186, 0.0991, 0.7478], ["Se", "4e", 0.0863, 0.5017, 0.3432], ["Se", "4e", 0.1132, 0.7015, 0.0594], ["Se", "4e", 0.2031, 0.2074, 0.1269], ["Se", "4e", 0.3101, 0.6794, 0.8541], ["Se", "4e", 0.4062, 0.1951, 0.9365], ["Se", "4e", 0.4485, 0.5257, 0.182]]}}, "measured": ["Measured at an unlisted temperature: a = 12.142 Å, b = 7.698 Å, c = 11.740 Å and β = 111.55° (Aitken et al., Inorganic Chemistry, 2001; COD 4317421). The relaxed volume is 2.1% larger. In the measured cell, the relaxed fractional coordinates put every atom within 0.09 Å of its measured place."], "notes_on_the_results": {"notes": ["Relaxed NaCeP₂Se₆: space group P2_1/c, 40 atoms in the primitive cell, 26.04 Å³ per atom, 4.46 g/cm³", "Neighbours: Na has 8 Se at 3.11 to 3.67 Å [1 more Se at 4.28 Å]. Ce has 9 Se at 3.06 to 3.48 Å. P1 and P2 have 3 Se at 2.17 to 2.21 Å and 1 P at 2.24 Å. Se1 has 1 P at 2.17 Å, 2 Na at 3.11 and 3.12 Å and 1 Ce at 3.48 Å. Se2 and Se3 have 1 P at 2.17 to 2.18 Å, 1 Ce at 3.06 to 3.09 Å and 2 Na at 3.11 to 3.67 Å. Se4 and Se5 have 1 P at 2.19 to 2.20 Å, 1 Na at 3.11 to 3.39 Å and 2 Ce at 3.11 to 3.36 Å. Se6 has 1 P at 2.21 Å and 2 Ce at 3.12 and 3.15 Å. The shortest Ce–P distance is 3.74 Å and Na–P 3.80 Å.", "Formation energy: −0.933 eV per atom, from bcc Na (space group Im-3m), fcc Ce (space group Fm-3m), black P (space group Cmce; measured enthalpies usually start from red P or else from white P, which lies higher) and trigonal Se (space group P3_121).", "Magnetism: undecided, since the lowest states are too close to rank with confidence. One has opposed spins and no net moment, and the results here are for another, which is ferromagnetic, with a net moment of 1.00 μB per formula unit (μ₀M = 0.045 T). The pairs that Se bridges at over 140° are Ce–Se–Ce at 6.30 Å (154°). The moments within atomic spheres, whose radii are about 0.4 of each atom's shortest bond and so grow with it, are Ce 1.01 μB.", "This is the lowest state found from 14 collinear starts. On the structure relaxed from parallel spins, rougher runs with fewer k-points give the states these energies in meV per Ce, by the share of Ce–Ce pairs that are opposed: none at 5.27 Å, half at 5.79 Å, half at 6.30 Å and all at 8.08 Å, −1.8; all at 5.27 Å, half at 5.79 Å, half at 6.30 Å and none at 8.08 Å, −1.2; none at 5.27 Å, none at 5.79 Å, none at 6.30 Å and all at 8.08 Å, −0.4; all at 5.27 Å, none at 5.79 Å, all at 6.30 Å and none at 8.08 Å, −0.3; parallel, 0. With the full k-points, and relaxed only where that promised a gain, the best other state lies within 0.1 meV per Ce of it. The list leaves out further states, from −0.2 up.", "Band gap (r²SCAN): 0.99 eV, direct, at the zone-boundary point k = (0.5, 0, 0). Both edges belong to the majority spin. The conduction bands are as low at Γ, to within 0.01 eV. Here k is in the reciprocal axes of the conventional cell."]}, "run_times": {"this_calculation": ["The learned potential PET-MAD, first guess at the structure, which DFT may not use (40 atoms): 13 s on 4 vCPUs (Intel Xeon).", "r²SCAN single point, 20 runs: from 41 s (40 atoms, 18 k-points, light settings) to 48 min (80 atoms, 30 k-points, spin-polarised) on 16 vCPUs, summing to 2.0 h.", "r²SCAN single point, 3 runs (spin-polarised): from 6.0 min (40 atoms, 60 k-points) to 22 min (80 atoms, 30 k-points) on 32 vCPUs (AMD EPYC), summing to 35 min.", "r²SCAN relaxation (40 atoms, 24 k-points, spin-polarised, 8 steps): 13 min on 16 vCPUs (AMD EPYC).", "r²SCAN single point with band energies, 2 runs (40 atoms, 60 k-points, spin-polarised): 16 min (bands at 62 k-points) and 21 min (bands at 48 k-points) on 16 vCPUs (AMD EPYC).", "Together these used 64 vCPU-hours."]}}